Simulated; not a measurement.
{"formula": "Ag2GaAlO4", "space_group": "P-3m1", "property": "point defect", "of": {"defect": "Ag vacancy"}, "method": {"name": "DD-RSH-CAM supercell at one k-point, with the atoms held where r²SCAN left them after a search in PBEsol, and corrected for its size", "program": "VASP 6.6.1, with our DFT code for the band gap and the permittivities, and pydefect 0.10.1 for the correction", "known_error": "This sort of defect wasn't checked systematically, but donors' levels deeper than 0.1 eV were 0.4 eV from measured ones on average, and anion vacancies' 0.2 eV."}, "notes": ["Charges from +1 to −1 were calculated, in a supercell of 96 atoms whose images lie 10.2 Å apart. There, at one mean-value k-point, away from Γ, VASP relaxed seven defect structures with PBEsol, and then, with r²SCAN, the best at each charge that the defect held. A relaxation stops, often at its first step in the second functional, once it is predicted to gain under 4 meV more in the first or 8 meV in the second, and that gain is counted. One that runs out of steps may have up to 50 meV left. The size correction (after Kumagai and Oba) uses a static permittivity of 8.2 to 11.4 by axis.", "VASP then ran DD-RSH-CAM on four of the defect's structures and on the perfect cell, with the atoms held. Those are the states that were stable in r²SCAN or might become so, and the hybrid hasn't tested any other charge. The valence-band top is the perfect cell's highest level, moved by r²SCAN's step from its k-point to the true top, and the gap of 3.1 eV is DD-RSH-CAM's by our DFT code. DD-RSH-CAM's share of exact exchange falls from 100% at short range to 18% at long range, which is the inverse of the crystal's electronic permittivity, and is half way between at 0.3 Å.", "The remaining notes are on the crystal's structure and ground state.", "r²SCAN puts Cu's and Ag's filled d levels too high, so such a compound's gap is typically 0.8 to 1.5 eV too narrow, and can close."], "caution": "Some of these results are doubtful; see the notes after them.", "structure": {"cell": {"a": 2.931, "c": 12.349}, "sites": [["Ag", "2d", "1/3", "2/3", 0.253], ["Ga", "1a", 0, 0, 0], ["Al", "1b", 0, 0, 0.5], ["O", "2d", "1/3", "2/3", 0.0827], ["O", "2d", "1/3", "2/3", 0.4238]], "relaxed_in": "r²SCAN", "starting_structure": "a calculated one from the Open Quantum Materials Database"}, "values": {"stable_charges": null, "transition_levels": null}, "ground_state": {"method": "r²SCAN", "program": "our DFT code", "energy_above_hull_meV_per_atom": 8, "magnetic_order": "none"}, "notes_on_the_results": {"notes": ["Its levels in DD-RSH-CAM aren't settled, since at a charge of +1 a carrier has a wide orbital, which in so small a cell gains up to 0.3 eV too much by exchange with itself.", "Counting from the valence-band top, the study from r²SCAN's energies, in HSE06's gap of 2.4 eV, has (0/−1) at 0.12 eV. That puts (0/−1) 2.30 eV below HSE06's conduction-band bottom.", "These further numbers aren't settled. By DD-RSH-CAM's own states, at +1, 0 and −1, (+1/0) lies 0.09 eV above the valence-band top, and (0/−1) lies 0.54 eV above the valence-band top. The energy of so spread a hole depends on the cell. At its one k-point, the perfect crystal's highest filled level lies 0.04 eV below the valence-band top, and the hole gains up to 0.32 eV by exchange with itself."]}, "run_times": {"this_property": ["Our DFT code, r²SCAN DFPT permittivity and Born charges with their ground state (8 atoms, 225 k-points, further k-points of its own for the field's response): 8 s on 16 vCPUs (AMD EPYC).", "Our DFT code, RPA@r²SCAN dielectric matrix at one q-point with its ground state (8 atoms, 9 k-points, 825 empty bands, 150 eV screening cutoff): 5 s on 4 vCPUs (AMD EPYC).", "Our DFT code, DD-RSH-CAM single point (8 atoms, 225 k-points): 31 s on 16 vCPUs (AMD EPYC).", "Our DFT code, DD-RSH-CAM's screened stand-in single point with band energies (8 atoms, 225 k-points, bands at 3 k-points): 51 s on 16 vCPUs (AMD EPYC).", "Our DFT code, r²SCAN single point (8 atoms, 128 k-points): 5 s on 4 vCPUs (AMD EPYC).", "Our DFT code, HSE06 single point with band energies (8 atoms, 225 k-points, bands at 3 k-points): 62 s on 16 vCPUs (AMD EPYC).", "Our DFT code, r²SCAN single point with band energies (8 atoms, 225 k-points, bands at 4 k-points): 7 s on 4 vCPUs (AMD EPYC).", "Our DFT code, r²SCAN DFPT Γ-point phonons, permittivity and Born charges with their ground state (8 atoms, 225 k-points, further k-points of its own for the field's response): 18 s on 16 vCPUs (AMD EPYC).", "pydefect, finite-size charge corrections, 13 runs: 2 to 4 s each on 4 vCPUs, summing to 34 s.", "Its runs, timed or not, include those on the perfect crystal, and the semilocal search for the defect's structures."]}}